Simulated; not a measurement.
{"formula": "Tl2MnBr4Cl2", "space_group": "I4/mmm", "property": "phonon spectrum", "method": {"name": "harmonic phonons by finite displacements in r²SCAN+U+rVV10", "program": "Our DFT code for the forces and phonopy 4.13 for the interpolation, with our own scripts for the force constants and sums", "known_error": "In our tests of r²SCAN, 11 of 136 crystals with a measured structure had an imaginary mode, and in 7 crystals whose lowest mode was at 20i to 73i cm⁻¹, VASP's lay within 9 cm⁻¹ of it."}, "notes": ["The force constants are from frozen waves at 5 distinct wavevectors, on a superlattice that is at least 14 Å across.", "Its magnetic state has less symmetry than its space group, as has any distortion that comes with it, which can split modes, and where it makes two kinds of one named point, the softer is listed.", "The zone's boundary is listed only where a wave doubles the cell.", "The dispersion's lines are in the reciprocal axes of the conventional cell, and run from Γ up to the wave that doubles the primitive cell. A point with * is interpolated, which is least sure for the lowest branches, and can make a real mode imaginary. The moments make some equivalent directions unlike. Each line is only one of those, and its indices don't say which. Without the LO–TO splitting, its longitudinal modes may be too low at ζ = 0, and any interpolated point is less sure.", "A negative frequency is an imaginary one.", "Wavevectors q are in the reciprocal axes of the conventional cell.", "The vibrations are calculated without spin–orbit coupling, which can shift them with such heavy atoms.", "The remaining notes are on the crystal's structure and ground state.", "In our tests on five chlorides and bromides, the gap in r²SCAN with a U was up to 1.5 eV too narrow.", "r²SCAN+U+rVV10 can choose the wrong magnetic order, or give one to a crystal that really has none."], "caution": "Some of these results are doubtful; see the notes after them.", "values": {"has_imaginary_modes": true, "most_imaginary_frequency_cm-1": -13, "most_imaginary_at": "Γ", "highest_frequency_cm-1": 358, "optical_frequencies_at_gamma_cm-1": [-13, -13, 30, 34, 34, 34, 35, 36, 43, 83, 94, 94, 112, 141, 144, 144, 155, 155, 156, 159, 267, 275, 275, 358], "frequencies_at_zone_boundary_cm-1": {"q = (1/2, 0, 1/2)": [21, 26, 26, 27, 36, 37, 45, 45, 46, 47, 51, 73, 80, 92, 100, 109, 139, 144, 147, 148, 150, 160, 162, 265, 267, 275, 356], "q = (1/2, 1/2, 0)": [23, 23, 27, 28, 30, 37, 49, 52, 52, 59, 63, 71, 83, 88, 94, 102, 138, 149, 150, 151, 155, 155, 156, 267, 267, 269, 353], "q = (0, 0, 1)": [27, 27, 31, 34, 34, 35, 50, 50, 56, 61, 61, 71, 83, 100, 101, 121, 137, 137, 142, 149, 149, 157, 164, 269, 270, 270, 351]}, "dispersion_cm-1": {"(ζ, 0, 0)": {"ζ = 0": [-13, -13, 0, 0, 0, 30, 34, 34, 34, 35, 36, 43, 83, 94, 95, 112, 141, 144, 144, 155, 155, 156, 159, 267, 275, 275, 358], "ζ = 1/2*": [22, 25, 26, 31, 36, 38, 43, 45, 45, 51, 54, 64, 84, 88, 99, 109, 141, 144, 145, 150, 154, 156, 161, 264, 265, 279, 354], "ζ = 1": [27, 27, 31, 34, 34, 35, 50, 50, 56, 61, 61, 71, 83, 100, 101, 121, 137, 137, 142, 149, 149, 157, 164, 269, 270, 270, 351]}, "(ζ, ζ, 0)": {"ζ = 0": [-13, -13, 0, 0, 0, 30, 34, 34, 34, 35, 36, 43, 83, 94, 95, 112, 141, 144, 144, 155, 155, 156, 159, 267, 275, 275, 358], "ζ = 1/4*": [9, 19, 22, 24, 33, 34, 36, 42, 45, 47, 48, 54, 84, 92, 94, 108, 141, 144, 147, 154, 155, 156, 158, 264, 271, 275, 356], "ζ = 1/2": [23, 23, 27, 28, 30, 37, 49, 52, 52, 59, 63, 71, 83, 88, 94, 102, 138, 149, 150, 151, 155, 155, 156, 267, 267, 269, 353]}, "(0, 0, ζ)": {"ζ = 0": [-13, -13, 0, 0, 0, 30, 34, 34, 34, 35, 36, 43, 83, 94, 95, 112, 141, 144, 144, 155, 155, 156, 159, 267, 275, 275, 358], "ζ = 1/2*": [23, 23, 29, 29, 31, 34, 40, 41, 41, 46, 46, 59, 83, 98, 98, 116, 141, 141, 141, 152, 152, 152, 165, 268, 272, 273, 356], "ζ = 1": [27, 27, 31, 34, 34, 35, 50, 50, 56, 61, 61, 71, 83, 100, 101, 121, 137, 137, 142, 149, 149, 157, 164, 269, 270, 270, 351]}}, "density_of_states": {"bin_width_cm-1": 20, "percent_of_modes": [2, 21, 18, 3, 11, 4, 2, 21, 3, 0, 0, 0, 0, 11, 0, 0, 0, 4], "percent_imaginary": 0.1}, "mean_frequency_cm-1": null, "zero_point_energy_meV_per_atom": null, "vibrational_entropy_J_per_K_mol_atoms": null, "isochoric_heat_capacity_J_per_K_mol_atoms": null}, "structure": {"cell": {"a": 7.131, "c": 9.758}, "sites": [["Tl", "4d", 0, 0.5, 0.25], ["Mn", "2a", 0, 0, 0], ["Br", "8h", 0.2448, 0.2448, 0], ["Cl", "4e", 0, 0, 0.2332]], "relaxed_in": "r²SCAN+U+rVV10 (U = 1.7 eV on Mn)", "starting_structure": "a calculated one from the Alexandria database"}, "ground_state": {"method": "r²SCAN+U+rVV10", "program": "our DFT code", "energy_above_hull_meV_per_atom": 84, "magnetic_order": "antiferromagnetic"}, "notes_on_the_results": {"notes": ["No Born charges could be had, so the LO–TO splitting is left out near Γ, and the top of each band of modes may be too low. So may the highest frequency, and any gap between the bands may be too wide or not be real.", "There are imaginary modes at 1 of the 5 wavevectors that were calculated. The lowest calculated mode is 13i cm⁻¹ at Γ. It has 48% of its kinetic energy on Br, 32% on Tl and 19% on Cl. So the crystal would probably distort at 0 K, unless zero-point motion prevents it. Heat can make such a structure stable, which harmonic phonons can't show.", "The sums over the modes don't count as values, since they need every mode to be real. With every imaginary mode, which is 0.1% of all, taken as a real one of the same size, the sums over the zone give a mean frequency of 114 cm⁻¹, a zero-point energy of 21.1 meV per atom, and at 298 K an entropy of 48.2 and a heat capacity of 24.0 J/(K·mol of atoms). The lowest gap in the spectrum runs from 73 to 80 cm⁻¹.", "The forces are those of its calculated antiferromagnetic order at 0 K."]}, "run_times": {"this_property": ["Our DFT code, r²SCAN+U+rVV10 single point, 41 runs (spin-polarised): from 18 s (18 atoms, 108 k-points) to 2.5 min (36 atoms, 54 k-points) on 16 vCPUs, summing to 39 min.", "Our DFT code, PBEsol+U single point, 12 runs (18 atoms, spin-polarised): from 14 s (16 k-points, light settings) to 26 s (32 k-points) on 4 vCPUs (Intel Xeon), summing to 4.1 min.", "Our DFT code, PBEsol+U search for the lowest filling of the orbitals, 2 runs (18 atoms, spin-polarised, light settings): 13 s (4 k-points) and 28 s (8 k-points) on 4 vCPUs (Intel Xeon).", "Our DFT code, PBEsol+U relaxation, 2 runs (18 atoms, spin-polarised): 11 s (192 k-points, 2 steps) and 15 s (96 k-points, 6 steps) on 16 vCPUs (AMD EPYC).", "Our DFT code, PBEsol+U single point with band energies, 2 runs (18 atoms, 192 k-points, spin-polarised): 13 s (bands at 4 k-points) and 61 s (bands at 109 k-points) on 16 vCPUs.", "phonopy, phonon spectrum and thermal properties from given force constants (9 atoms): 2 s on 4 vCPUs (AMD EPYC).", "phonopy, phonon density of states from given force constants (9 atoms): 1 s on 4 vCPUs (AMD EPYC).", "phonopy, phonon dispersion from given force constants (9 atoms): 2 s on 4 vCPUs (AMD EPYC).", "Together these used 11 vCPU-hours."]}}